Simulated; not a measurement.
{"formula": "K3Cr2P3S12", "space_group": "P2_1/c", "property": "formation and cohesive energy", "units": {"formation energy": "eV per atom", "cohesive energy": "eV per atom"}, "notes": ["The measured volume is a single paper's, mostly at room temperature, and other papers' can differ from it by 1 or 2%.", "These energies are for 0 K, without zero-point motion, and without spin–orbit coupling unless their method names it.", "The starting structure is a measured one from the Crystallography Open Database, with 80 atoms in the primitive cell.", "The ground states with a U are in PBE+U (U = 2.8 eV on Cr).", "Each ground state has the lowest of a few collinear magnetic orders, which needn't be the real crystal's.", "A method without structure_from relaxed the crystal itself. Its time sums all of its runs on this crystal, with any search of magnetic orders. A method with structure_from starts from that ground state, whose runs its time leaves out, and so does one with relaxed_again_from, which then relaxes the crystal by its own method. Runs on elements and free atoms, which many crystals share, are mostly left out too. Machines differ, so like runs' times can differ severalfold. K-points are counted before symmetry."], "caution": "Some of these results are doubtful; see the notes after them.", "calculated": {"the local density approximation": [{"method": "LDA", "program": "our DFT code", "notes": ["Its PAW files were made for PBE, and in tests two programs' LDA formation energies typically differed by 0.01 eV per atom, and by 0.02 in oxides."], "caution": "Some of these results are doubtful; see the notes after them.", "values": {"formation energy": -0.705}, "volume_above_measured_percent": -9.4, "magnetic_order": "antiferromagnetic", "vCPU_hours": 14, "longest_run": "Our DFT code, LDA single point with band energies (80 atoms, 24 k-points, bands at 28 k-points, spin-polarised): 4.7 min on 16 vCPUs (AMD EPYC)"}], "GGAs": [{"method": "BLYP", "program": "our DFT code", "caution": "Some of these results are doubtful; see the notes after them.", "values": {"formation energy": -0.758}, "volume_above_measured_percent": 20.7, "magnetic_order": "antiferromagnetic", "vCPU_hours": 10, "longest_run": "Our DFT code, BLYP single point with band energies (80 atoms, 16 k-points, bands at 26 k-points, spin-polarised): 5.4 min on 16 vCPUs (AMD EPYC)"}, {"method": "PBE", "program": "VASP 6.6.1", "caution": "Some of these results are doubtful; see the notes after them.", "values": {"formation energy": -0.735}, "volume_above_measured_percent": 10.8, "magnetic_order": "antiferromagnetic"}, {"method": "PBE", "program": "our DFT code", "caution": "Some of these results are doubtful; see the notes after them.", "values": {"formation energy": -0.737}, "volume_above_measured_percent": 10.9, "magnetic_order": "antiferromagnetic", "vCPU_hours": 9.2, "longest_run": "Our DFT code, PBE single point with band energies (80 atoms, 16 k-points, bands at 36 k-points, spin-polarised): 6.8 min on 16 vCPUs (AMD EPYC)"}, {"method": "PBEsol", "program": "our DFT code", "values": {"formation energy": -0.723}, "volume_above_measured_percent": 0.9, "magnetic_order": "antiferromagnetic", "vCPU_hours": 11, "longest_run": "Our DFT code, PBEsol single point with band energies (80 atoms, 24 k-points, bands at 37 k-points, spin-polarised): 5.9 min on 16 vCPUs (AMD EPYC)"}, {"method": "PBEsol", "program": "VASP 6.6.1", "values": {"formation energy": -0.721}, "volume_above_measured_percent": 0.9, "magnetic_order": "antiferromagnetic"}, {"method": "revPBE", "program": "our DFT code", "caution": "Some of these results are doubtful; see the notes after them.", "values": {"formation energy": -0.719}, "volume_above_measured_percent": 21.4, "magnetic_order": "antiferromagnetic", "vCPU_hours": 10, "longest_run": "Our DFT code, revPBE single point with band energies (80 atoms, 16 k-points, bands at 20 k-points, spin-polarised): 3.1 min on 16 vCPUs (AMD EPYC)"}, {"method": "RPBE", "program": "our DFT code", "caution": "Some of these results are doubtful; see the notes after them.", "values": {"formation energy": -0.722}, "volume_above_measured_percent": 22.1, "magnetic_order": "antiferromagnetic", "vCPU_hours": 11, "longest_run": "Our DFT code, RPBE single point with band energies (80 atoms, 16 k-points, bands at 22 k-points, spin-polarised): 6.9 min on 16 vCPUs (AMD EPYC)"}], "GGAs with dispersion forces": [{"method": "BEEF-vdW", "program": "VASP 6.6.1", "caution": "Some of these results are doubtful; see the notes after them.", "values": {"formation energy": -0.765}, "volume_above_measured_percent": 8.2, "magnetic_order": "antiferromagnetic"}, {"method": "optB86b-vdW", "program": "VASP 6.6.1", "caution": "Some of these results are doubtful; see the notes after them.", "values": {"formation energy": -0.744}, "volume_above_measured_percent": -2.6, "magnetic_order": "antiferromagnetic"}, {"method": "optB88-vdW", "program": "VASP 6.6.1", "caution": "Some of these results are doubtful; see the notes after them.", "values": {"formation energy": -0.77}, "volume_above_measured_percent": -1.6, "magnetic_order": "antiferromagnetic"}, {"method": "PBE+D3", "program": "our DFT code", "caution": "Some of these results are doubtful; see the notes after them.", "values": {"formation energy": -0.739}, "volume_above_measured_percent": -4.4, "magnetic_order": "antiferromagnetic", "vCPU_hours": 11, "longest_run": "Our DFT code, PBE+D3 single point with band energies (80 atoms, 24 k-points, bands at 60 k-points, spin-polarised): 5.5 min on 16 vCPUs (AMD EPYC)"}, {"method": "rev-vdW-DF2", "program": "VASP 6.6.1", "caution": "Some of these results are doubtful; see the notes after them.", "values": {"formation energy": -0.737}, "volume_above_measured_percent": -1.9, "magnetic_order": "antiferromagnetic"}, {"method": "revPBE+D3", "program": "our DFT code", "caution": "Some of these results are doubtful; see the notes after them.", "values": {"formation energy": -0.745}, "volume_above_measured_percent": -7.6, "magnetic_order": "antiferromagnetic", "vCPU_hours": 11, "longest_run": "Our DFT code, revPBE+D3 single point with band energies (80 atoms, 24 k-points, bands at 45 k-points, spin-polarised): 5.3 min on 16 vCPUs (AMD EPYC)"}, {"method": "rVV10", "program": "VASP 6.6.1", "caution": "Some of these results are doubtful; see the notes after them.", "values": {"formation energy": -0.729}, "volume_above_measured_percent": -2.2, "magnetic_order": "antiferromagnetic"}, {"method": "vdW-DF-cx", "program": "VASP 6.6.1", "caution": "Some of these results are doubtful; see the notes after them.", "values": {"formation energy": -0.735}, "volume_above_measured_percent": -1.9, "magnetic_order": "antiferromagnetic"}, {"method": "vdW-DF2", "program": "VASP 6.6.1", "values": {"formation energy": -0.783}, "volume_above_measured_percent": 6.8, "magnetic_order": "antiferromagnetic"}, {"method": "vdW-DF3-opt2", "program": "VASP 6.6.1", "caution": "Some of these results are doubtful; see the notes after them.", "values": {"formation energy": -0.734}, "volume_above_measured_percent": -3.5, "magnetic_order": "antiferromagnetic"}], "meta-GGAs": [{"method": "revTPSS", "program": "VASP 6.6.1", "notes": ["In our tests this functional took one or more elements, which it isn't run on, to energies that seem too low by over 0.1 eV per atom. A compound could do the same."], "caution": "Some of these results are doubtful; see the notes after them.", "values": {"formation energy": -0.766}, "volume_above_measured_percent": 9.5, "magnetic_order": "ferromagnetic, undecided"}, {"method": "r²SCAN", "program": "our DFT code", "values": {"formation energy": -0.9, "cohesive energy": 3.66}, "volume_above_measured_percent": 4.3, "magnetic_order": "antiferromagnetic", "vCPU_hours": 14, "longest_run": "Our DFT code, r²SCAN single point with band energies (80 atoms, 24 k-points, bands at 28 k-points, spin-polarised): 6.1 min on 16 vCPUs (AMD EPYC)"}, {"method": "r²SCAN", "program": "VASP 6.6.1", "values": {"formation energy": -0.903, "cohesive energy": 3.65}, "volume_above_measured_percent": 4.2, "magnetic_order": "antiferromagnetic"}, {"method": "r²SCAN+D3", "program": "our DFT code", "values": {"formation energy": -0.896}, "volume_above_measured_percent": -2.0, "magnetic_order": "antiferromagnetic", "vCPU_hours": 11, "longest_run": "Our DFT code, r²SCAN+D3 single point (80 atoms, 24 k-points, spin-polarised): 4.5 min on 16 vCPUs (AMD EPYC)"}, {"method": "r²SCAN+D4", "program": "our DFT code", "values": {"formation energy": -0.896}, "volume_above_measured_percent": -0.7, "magnetic_order": "antiferromagnetic", "vCPU_hours": 11, "longest_run": "Our DFT code, r²SCAN+D4 single point with band energies (80 atoms, 24 k-points, bands at 51 k-points, spin-polarised): 5.8 min on 16 vCPUs (AMD EPYC)"}, {"method": "r²SCAN+rVV10", "program": "our DFT code", "values": {"formation energy": -0.889, "cohesive energy": 3.78}, "volume_above_measured_percent": -1.7, "magnetic_order": "antiferromagnetic", "vCPU_hours": 14, "longest_run": "Our DFT code, r²SCAN+rVV10 single point with band energies (80 atoms, 24 k-points, bands at 34 k-points, spin-polarised): 6.2 min on 16 vCPUs (Intel Xeon)"}], "functionals with a Hubbard U": [{"method": "PBE+U", "program": "our DFT code", "is_fitted_to_such_measurements": true, "notes": ["The reference energies of O₂, F₂, Cl₂ and each metal with a U, and most values of U, were fitted to measured formation enthalpies, which may have included this crystal's."], "caution": "Some of these results are doubtful; see the notes after them.", "values": {"formation energy": -0.752}, "volume_above_measured_percent": 11.5, "magnetic_order": "ferromagnetic, undecided", "vCPU_hours": 9.5, "longest_run": "Our DFT code, PBE+U single point with band energies (80 atoms, 16 k-points, bands at 33 k-points, spin-polarised): 5.5 min on 16 vCPUs (AMD EPYC)", "notes_on_the_results": {"notes": ["Its formation energy is from bcc K (space group Im-3m), Cr's fitted energy, black P (space group Cmce; measured enthalpies usually start from red P or else from white P, which lies higher) and orthorhombic S₈ (space group Fddd)."]}}], "hybrid functionals": [{"method": "B3LYP", "program": "our DFT code", "caution": "Some of these results are doubtful; see the notes after them.", "values": {"formation energy": -0.896}, "volume_above_measured_percent": 16.5, "magnetic_order": "antiferromagnetic", "vCPU_hours": 42, "longest_run": "Our DFT code, B3LYP single point (80 atoms, 2 k-points, spin-polarised): 29 min on 32 vCPUs (Intel Xeon)"}, {"method": "HSE06", "program": "our DFT code", "caution": "Some of these results are doubtful; see the notes after them.", "values": {"formation energy": -0.878}, "volume_above_measured_percent": 9.3, "magnetic_order": "antiferromagnetic", "vCPU_hours": 39, "longest_run": "Our DFT code, HSE06 single point (80 atoms, 2 k-points, spin-polarised): 16 min on 32 vCPUs (AMD EPYC)"}, {"method": "HSE06+D3", "program": "our DFT code", "caution": "Some of these results are doubtful; see the notes after them.", "values": {"formation energy": -0.889}, "volume_above_measured_percent": -6.7, "magnetic_order": "antiferromagnetic", "vCPU_hours": 32, "longest_run": "Our DFT code, HSE06+D3 single point (80 atoms, 2 k-points, spin-polarised): 12 min on 32 vCPUs (AMD EPYC)"}, {"method": "HSEsol", "program": "our DFT code", "caution": "Some of these results are doubtful; see the notes after them.", "values": {"formation energy": -0.882}, "volume_above_measured_percent": 2.1, "magnetic_order": "antiferromagnetic", "vCPU_hours": 794, "longest_run": "Our DFT code, HSEsol single point with band energies, unfinished (80 atoms, 4 k-points, bands at 1 k-point, spin-polarised): 10 h on 32 vCPUs (AMD EPYC)"}, {"method": "PBE0", "program": "our DFT code", "caution": "Some of these results are doubtful; see the notes after them.", "values": {"formation energy": -0.885}, "volume_above_measured_percent": 9.1, "magnetic_order": "antiferromagnetic", "vCPU_hours": 44, "longest_run": "Our DFT code, PBE0 single point (80 atoms, 2 k-points, spin-polarised): 23 min on 32 vCPUs (Intel Xeon)"}, {"method": "r²SCAN0", "program": "our DFT code", "caution": "Some of these results are doubtful; see the notes after them.", "values": {"formation energy": -0.966}, "volume_above_measured_percent": 4.4, "magnetic_order": "antiferromagnetic", "vCPU_hours": 39, "longest_run": "Our DFT code, r²SCAN0 single point (80 atoms, 2 k-points, spin-polarised): 19 min on 32 vCPUs (AMD EPYC)"}, {"method": "r²SCANh", "program": "our DFT code", "values": {"formation energy": -0.932}, "volume_above_measured_percent": 4.3, "magnetic_order": "antiferromagnetic", "vCPU_hours": 40, "longest_run": "Our DFT code, r²SCANh single point (80 atoms, 2 k-points, spin-polarised): 20 min on 32 vCPUs (Intel Xeon)"}]}, "without_a_value": [{"methods": ["SCAN in VASP", "MS2 in VASP"], "why": "It gave no result. VASP ran short of memory."}, {"methods": ["AM05 in VASP"], "why": "It ran, and gave no value of this that we count. Its report says: Elemental S couldn't be calculated in AM05, so there is no formation energy."}, {"methods": ["LAK in VASP", "r²SCAN in ABINIT", "r²SCAN-L in VASP"], "why": "It gave no result. It was stopped before it finished."}, {"methods": ["OFR2 in VASP"], "why": "Our set-up doesn't run it."}], "notes_on_the_results": {"notes_on_several_methods": [{"methods": ["LDA", "BLYP", "PBE", "revPBE", "RPBE", "BEEF-vdW", "optB86b-vdW", "optB88-vdW", "PBE+D3", "rev-vdW-DF2", "revPBE+D3", "rVV10", "vdW-DF-cx", "vdW-DF3-opt2", "revTPSS", "PBE+U", "B3LYP", "HSE06", "HSE06+D3", "HSEsol", "PBE0", "r²SCAN0"], "note": "Its relaxation moved far from the starting structure, so its bonding may differ from the real crystal's."}, {"methods": ["LDA", "PBEsol"], "note": "Its formation energy is from bcc K (space group Im-3m), bcc Cr (space group Im-3m), black P (space group Cmce; measured enthalpies usually start from red P or else from white P, which lies higher) and orthorhombic S₈ (space group Fddd)."}, {"methods": ["BLYP", "PBE", "revPBE", "RPBE", "BEEF-vdW", "optB86b-vdW", "optB88-vdW", "PBE+D3", "rev-vdW-DF2", "revPBE+D3", "rVV10", "vdW-DF-cx", "vdW-DF2", "vdW-DF3-opt2", "revTPSS", "r²SCAN", "r²SCAN+D3", "r²SCAN+D4", "r²SCAN+rVV10", "B3LYP", "HSE06", "HSE06+D3", "HSEsol", "PBE0", "r²SCAN0", "r²SCANh"], "note": "Its formation energy is from bcc K (space group Im-3m), antiferromagnetic bcc Cr (space group Im-3m), black P (space group Cmce; measured enthalpies usually start from red P or else from white P, which lies higher) and orthorhombic S₈ (space group Fddd)."}]}}